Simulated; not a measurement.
{"formula": "C6H8Cl2N4O8", "space_group": "P2_1/c", "property": "spin–orbit splittings at the band edges", "method": {"name": "r²SCAN with spin–orbit coupling", "program": "dft", "known_error": "In our tests on 11 semiconductors with no atom heavier than tellurium, r²SCAN's split-off energies were typically 5% under the measured ones (in Carrier and Wei, arXiv:cond-mat/0403409), while its gaps are usually too narrow, and its spin splittings have had only one test against measurement (Sakano et al., arXiv:1205.3005)."}, "notes": ["The bands, and so the gap, were made self-consistent with spin–orbit coupling, with no atom moved.", "The crystal has an inversion, which with time reversal keeps every level twofold, so no band's spins are split.", "Coordinates of k are in the reciprocal axes of the conventional cell.", "The remaining notes are on the crystal's structure and ground state.", "In a crystal of molecules, the gap in r²SCAN+rVV10 was typically 35 to 45% narrower than by G₀W₀ in our tests."], "structure": {"cell": {"a": 4.94, "b": 13.778, "c": 8.863, "beta": 114.74}, "sites": [["C", "4e", 0.0605, 0.018, 0.4437], ["C", "4e", 0.1146, 0.1148, 0.4173], ["C", "4e", 0.1516, 0.5364, 0.84], ["H", "4e", 0.0787, 0.1814, 0.4702], ["H", "4e", 0.1507, 0.6135, 0.8185], ["H", "4e", 0.2841, 0.1736, 0.2516], ["H", "4e", 0.3085, 0.01, 0.1631], ["O", "4e", 0.2564, 0.7416, 0.4423], ["O", "4e", 0.2918, 0.5736, 0.5009], ["O", "4e", 0.3014, 0.1561, 0.015], ["O", "4e", 0.4262, 0.1854, 0.7887], ["N", "4e", 0.2323, 0.1157, 0.3068], ["N", "4e", 0.2561, 0.025, 0.2611], ["Cl", "4e", 0.4543, 0.6645, 0.5345]], "relaxed_in": "r²SCAN+rVV10", "starting_structure": "a measured one from the Crystallography Open Database"}, "values": {"r²SCAN_gap_without_the_coupling_eV": 4.22, "r²SCAN_gap_with_the_coupling_eV": 4.22, "valence_top_at": "near k = (0.5, 0, −0.22)", "conduction_bottom_at": "Γ", "valence_spin_splitting_meV": 0, "valence_spin_splitting_coefficient_α_eV_Å": 0, "conduction_spin_splitting_meV": 0, "conduction_spin_splitting_coefficient_α_eV_Å": 0}, "ground_state": {"method": "r²SCAN+rVV10", "program": "dft", "energy_above_hull_meV_per_atom": 771, "magnetic_order": "none"}, "notes_on_the_results": {"notes": ["Without the coupling, neither edge is a threefold level that lies clear of the other bands, so no split-off energy is given.", "The remaining notes are on the crystal's structure and ground state.", "Its volume ends 6% smaller than in the measured structure from which it began. The calculation leaves out thermal and zero-point expansion."]}, "run_times": {"this_property": ["r²SCAN single point, 2 runs (56 atoms): 7 s (20 k-points) and 11 s (80 k-points) on 16 vCPUs (AMD EPYC).", "r²SCAN single point with band energies, 2 runs (56 atoms, 20 k-points): 11 s (bands at 20 k-points) and 31 s (bands at 41 k-points) on 16 vCPUs (AMD EPYC).", "r²SCAN+SOC single point with band energies (56 atoms, 20 k-points, with a search for the band edges): 50 min on 16 vCPUs (Intel Xeon).", "Together these used 14 vCPU-hours."]}}